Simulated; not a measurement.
{"formula": "MnP2O8", "space_group": "C2/c", "property": "surface energy and band edges", "of": {"face": "(1 0 0)", "termination": "O, with P at 1.47 Å beneath it as cut"}, "method": {"name": "r²SCAN+U (U = 1.7 eV on Mn) on a slab, with HSE06 for the band edges that are marked so", "program": "dft"}, "notes": ["The cut isn't flat, but goes round some atoms.", "The cut breaks 6.2 Mn–O (1.88 Å) bonds per nm², for the two new faces together.", "With a U, the d or f electrons at a face may have several states, and no other was sought.", "The slab is bare and stoichiometric. A learned potential (PET-OMat) chose its cut and starting positions, from which r²SCAN+U relaxed it, with its middle held.", "The remaining notes are on the crystal's structure and ground state.", "In our tests on oxides, the gap in r²SCAN with a U missed measured ones by 0.5 eV on average, and was about as often too wide as too narrow.", "r²SCAN+U can choose the wrong magnetic order, or give one to a crystal that really has none."], "caution": "Some of these results are doubtful; see the notes after them.", "structure": {"cell": {"a": 8.866, "b": 4.782, "c": 13.484, "beta": 107.4}, "sites": [["Mn", "4a", 0, 0, 0], ["P", "8f", 0.126, 0.4638, 0.3907], ["O", "8f", 0.0275, 0.2004, 0.3862], ["O", "8f", 0.0865, 0.4229, 0.7725], ["O", "8f", 0.0929, 0.3147, 0.9608], ["O", "8f", 0.2, 0.1099, 0.5863]], "relaxed_in": "r²SCAN+U (U = 1.7 eV on Mn)", "starting_structure": "a calculated one from the Alexandria database", "slab": {"atoms": 220, "thickness_A": 21.2, "surface_cell": {"a": 9.56, "b": 13.48, "gamma": 90.0}}}, "values": {"surface_energy_J_per_m2": null, "ionisation_energy_eV": null, "electron_affinity_eV": null}, "ground_state": {"method": "r²SCAN+U", "program": "dft", "energy_above_hull_meV_per_atom": 128, "magnetic_order": "antiferromagnetic"}, "notes_on_the_results": {"notes": ["The slab, or the cell that it's set against, may not have kept the crystal's state of spins and orbitals, since the slab has under a quarter of that cell's gap. So its figures are unreliable, and none is given as a value."], "on_the_method": {"known_error": "None applies, since it gives no value."}}, "run_times": {"this_property": ["The learned potential PET-OMat, first guess at the structure, which DFT may not use (44 atoms): 12 s on 4 vCPUs (AMD EPYC).", "The learned potential PET-OMat, screening and relaxations of candidate slabs, 5 runs: from 10 s (at most 96 atoms) to 24 min (at most 200 atoms, 10 faces) on 16 vCPUs (AMD EPYC), summing to 46 min.", "r²SCAN+U relaxation in a fixed cell, 9 runs (spin-polarised, cell with vacuum): from 2.0 min (44 atoms, 8 k-points, 10 steps) to 14 min (88 atoms, 40 k-points, 10 steps) on 16 vCPUs, summing to 48 min.", "r²SCAN+U single point, 18 runs (spin-polarised): from 25 s (44 atoms, 24 k-points) to 11 min (88 atoms, 77 k-points, cell with vacuum) on 16 vCPUs, summing to 47 min.", "r²SCAN+U single point with band energies, 5 runs (spin-polarised): from 15 s (44 atoms, 16 k-points, bands at 1 k-point) to 14 min (88 atoms, 77 k-points, bands at 29 k-points, cell with vacuum) on 16 vCPUs (AMD EPYC), summing to 36 min.", "HSE06 single point with band energies (44 atoms, 16 k-points, bands at 1 k-point, spin-polarised): 67 s on 32 vCPUs (Intel Xeon).", "HSE06 single point, 3 runs (spin-polarised, cell with vacuum): from 4.0 min (44 atoms, 12 k-points) to 14 min (132 atoms, 4 k-points) on 16 vCPUs (AMD EPYC), summing to 32 min.", "Together these used 56 vCPU-hours.", "These runs were for 4 cuts of its faces together."]}}